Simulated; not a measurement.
{"formula": "PdAg6Au2", "space_group": "C2/m", "property": "relaxed structure and formation energy", "method": {"name": "r²SCAN", "program": "dft", "known_error": "On alloys and other crystals with few anions or none in our tests, it missed measured formation enthalpies by 0.05 eV per atom and volumes by 1.5% on average. Its competing phases and elements may have used any of our builds. Put on one zero, their energies agreed within 0.13 meV per atom in nine of ten, but about one magnetic run in fifty ended in another state."}, "notes": ["A learned potential took the relaxation's first steps, and DFT finished it. No distortion of lower symmetry was looked for, except any that an order of spins or orbitals brings, so the crystal may be unstable against one.", "The values with spin–orbit coupling rest on a further run, with no atom moved. All the others leave it out.", "The hull is built from a list of measured and predicted phases of these elements, in the same method. Most of those were relaxed by a learned potential and then loosely by DFT, which in a few left the potential's cell as it was.", "In our tests the cohesive energies of 22 transition metals missed by 0.4 eV per atom on average, and a compound carries its elements' errors in proportion.", "The states at the Fermi level are averaged over about 0.1 eV.", "A label such as Ag1 counts that element's sites, in the structure's order.", "The formation energy is relative to fcc Pd (ferromagnetic in r²SCAN, unlike the real metal; the moments lower that metal by about 10 meV per Pd atom), fcc Ag and fcc Au.", "Our list of phases has no other structure of this formula, so none was compared."], "values": {"formation_energy_eV_per_atom": -0.037, "energy_above_hull_meV_per_atom": 45, "cohesive_energy_eV_per_atom": 3.17, "band_gap_eV": 0.0, "states_at_fermi_level_per_eV_per_atom": 0.26, "unenhanced_sommerfeld_coefficient_mJ_per_K2_per_mol_of_atoms": 0.61, "density_g_per_cm3": 12.34, "volume_Å3_per_atom": 17.16, "magnetic_order": "none", "formation_energy_with_spin_orbit_eV_per_atom": -0.035, "band_gap_with_spin_orbit_eV": 0.0, "states_at_fermi_level_with_spin_orbit_per_eV_per_atom": 0.27, "dimensions_of_bonding": 3, "is_polar": false, "nearest_neighbours_Å": {"Ag–Ag": 2.77, "Pd–Ag": 2.8, "Ag–Au": 2.82}, "neighbours": {"Pd": "10 Ag (2 at 2.80, 6 at 2.81 and 2 at 3.01 Å)", "Ag1": "1 Pd at 2.80 Å, 4 Au (2 at 2.82, 1 at 2.83 and 1 at 3.04 Å) and 5 Ag (3 at 2.82, 1 at 2.88 and 1 at 3.03 Å)", "Ag2": "6 Ag at 2.77 to 3.03 Å, 3 Pd at 2.81 Å and 1 Au at 2.84 Å", "Ag3": "7 Ag (1 at 2.77, 5 at 2.82 and 1 at 2.83 Å), 2 Au at 2.87 and 3.04 Å and 1 Pd at 3.01 Å", "Au": "7 Ag at 2.82 to 3.04 Å and 3 Au (2 at 2.82 and 1 at 2.84 Å)"}, "lowest_mixture_of_other_formulas": [{"formula": "PdAg5Au2", "space_group": "Pbam", "share_of_atoms": 0.444, "formation_energy_eV_per_atom": -0.09, "structure_is_from": "Alexandria"}, {"formula": "PdAg4Au", "space_group": "C2/m", "share_of_atoms": 0.333, "formation_energy_eV_per_atom": -0.086, "structure_is_from": "Alexandria"}, {"formula": "Ag3Au", "space_group": "Pm-3m", "share_of_atoms": 0.222, "formation_energy_eV_per_atom": -0.059, "structure_is_from": "the Materials Project"}], "energy_above_that_mixture_meV_per_atom": 45}, "structure": {"cell": {"a": 7.708, "b": 4.753, "c": 8.477, "beta": 95.8}, "sites": [["Pd", "2a", 0, 0, 0], ["Ag", "4i", 0.0008, 0, 0.3302], ["Ag", "4i", 0.3329, 0, 0.8918], ["Ag", "4i", 0.3335, 0, 0.2189], ["Au", "4i", 0.3331, 0, 0.5571]], "relaxed_in": "r²SCAN", "before_relaxation": {"source": "a calculated one from the Alexandria database", "space_group": "C2/m", "cell": {"a": 7.764, "b": 4.807, "c": 8.611, "beta": 96.11}, "sites": [["Pd", "2a", 0, 0, 0], ["Ag", "4i", 0.0006, 0, 0.3301], ["Ag", "4i", 0.3324, 0, 0.8919], ["Ag", "4i", 0.3336, 0, 0.2189], ["Au", "4i", 0.3332, 0, 0.5568]]}}, "notes_on_the_results": {"notes": ["No lower state came from starting with parallel or opposed spins."]}, "run_times": {"relaxation_and_ground_state": ["The learned potential PET-MAD, first guess at the structure, which DFT may not use (9 atoms): 19 s on 4 vCPUs (Intel Xeon).", "r²SCAN single point, 3 runs (9 atoms): from 9 s (64 k-points, spin-polarised) to 12 s (243 k-points, light settings) on 4 vCPUs (AMD EPYC), summing to 31 s.", "r²SCAN single point, 8 runs: from 5 s (9 atoms, 243 k-points, spin-polarised, light settings) to 79 s (18 atoms, 128 k-points, spin-polarised, light settings) on 16 vCPUs, summing to 3.0 min.", "r²SCAN relaxation, 2 runs (9 atoms): 17 s (256 k-points, 6 steps) and 21 s (540 k-points, 5 steps) on 16 vCPUs (Intel Xeon).", "r²SCAN single point with band energies (9 atoms, 300 k-points, bands at 368 k-points): 22 s on 16 vCPUs (Intel Xeon).", "r²SCAN single point with density of states (9 atoms, 144 k-points, 1,152-point k-mesh for the density of states): 8 s on 16 vCPUs (AMD EPYC).", "r²SCAN+SOC single point with density of states (9 atoms, 144 k-points, 1,152-point k-mesh for the density of states): 65 s on 16 vCPUs (Intel Xeon).", "Together these used 87 vCPU-minutes."]}}